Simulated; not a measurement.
{"formula": "Mn2AlC", "space_group": "P6_3/mmc", "property": "surface energy and work function", "of": {"face": "(1 0 -1 0)", "termination": "Al (out of Mn2Al), with 2 Mn (out of Mn2Al) at 0.82 Å and 2 C at 1.65 Å beneath it as cut"}, "method": {"name": "r²SCAN on a slab", "program": "dft", "known_error": "In our r²SCAN tests on four faces of Fe and Ni, work functions were 0.25 to 1.0 eV too low, and Fe's mean surface energy matched measurement; other magnets' are untested."}, "notes": ["The slab was started in the crystal's magnetic order, and no other was tried at the face.", "The surface stress is rough: in our test on one face of a metal, it went from 0.8 to 1.9 N/m with the mesh and the thickness.", "The moments are sizes, for each element's outermost atoms, however deep those lie. Each is within a sphere whose radius is about 0.4 of its atom's shortest bond, so a change in that bond at the face changes the value by that alone.", "The cut isn't flat, but goes round some atoms.", "The cut breaks 32.8 Mn–Mn (2.73 to 2.85 Å), 10.9 Al–Al (2.85 Å), 10.9 Mn–Al (2.68 Å) and 10.9 Mn–C (1.98 Å) bonds per nm², for the two new faces together.", "The slab is bare and stoichiometric. A learned potential (PET-OMat) chose its cut and starting positions, from which r²SCAN relaxed it. A reconstruction may have been missed, and no other thickness was tried.", "The remaining notes are on the crystal's structure and ground state.", "r²SCAN can give a metal moments that are too large, or that the real one lacks, and can choose the wrong order."], "structure": {"cell": {"a": 2.854, "c": 12.805}, "sites": [["Mn", "4f", "1/3", "2/3", 0.5851], ["Al", "2c", "1/3", "2/3", 0.25], ["C", "2a", 0, 0, 0]], "relaxed_in": "r²SCAN", "starting_structure": "a calculated one, made by putting other elements into a structure from the Materials Project or the Crystallography Open Database and relaxing it with the learned potential PET-OMat", "slab": {"atoms": 40, "thickness_A": 12.4, "surface_cell": {"a": 2.85, "b": 12.8, "gamma": 90.0}}}, "values": {"surface_energy_J_per_m2": 1.71, "work_function_eV": 4.44, "tensile_surface_stress_averaged_over_directions_N_per_m": 1.2, "outer_atoms_move_out_from_slab_middle_A": {"Al": -0.08}, "moment_within_spheres_of_topmost_atoms_μB": {"Mn": 2.81}, "their_moment_within_spheres_in_the_crystal_μB": {"Mn": 2.34}}, "ground_state": {"method": "r²SCAN", "program": "dft", "energy_above_hull_meV_per_atom": 0, "magnetic_order": "antiferromagnetic"}, "run_times": {"this_property": ["The learned potential PET-OMat, first guess at the structure, which DFT may not use (8 atoms): 10 s on 4 vCPUs (AMD EPYC).", "The learned potential PET-OMat, screening and relaxations of candidate slabs, 3 runs (at most 96 atoms): from 24 s (1 face) to 4.2 min (13 faces) on 16 vCPUs, summing to 5.9 min.", "r²SCAN relaxation in a fixed cell, 3 runs (spin-polarised, cell with vacuum): from 12 s (8 atoms, 169 k-points, 5 steps) to 4.0 min (40 atoms, 39 k-points, 5 steps) on 16 vCPUs, summing to 5.0 min.", "r²SCAN single point, 5 runs (spin-polarised): from 10 s (8 atoms, 2,166 k-points) to 2.9 min (40 atoms, 95 k-points, cell with vacuum) on 16 vCPUs (AMD EPYC), summing to 5.7 min.", "r²SCAN single point (8 atoms, 361 k-points, spin-polarised, cell with vacuum): 30 s on 4 vCPUs (Intel Xeon).", "Together these used 4.5 vCPU-hours.", "These runs were for 3 cuts of its faces together."]}}